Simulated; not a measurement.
{"formula": "RbDyS2", "space_group": "R-3m", "property": "electronic permittivity and Born charges", "method": {"name": "HSE06 perturbation theory, with the ions held, on the structure from r²SCAN+rVV10", "program": "our DFT code", "known_error": "In our tests of HSE06 on 19 crystals without moments, the electronic permittivity was typically 2% from the measured one, and at worst 35% too low, but no tested crystal had 4f in the core."}, "notes": ["The indices and the reflectance, at normal incidence, hold well below the gap and above the vibrations, and the polarisability is by Clausius and Mossotti's relation. A single permittivity is a mean over directions, and the single index and the reflectance follow from the mean electronic permittivity. The principal indices are listed lowest first, and the birefringence is their spread.", "Tensors have x along a and y in the plane of a and b, and a Born tensor is that of the atom at its site's listed position, with a row for each direction of the field.", "The structure's stability wasn't tested in HSE06.", "The remaining notes are on the crystal's structure and ground state.", "Dy is calculated as trivalent, with its 4f electrons held in the core, so their moment and levels are left out. Its PAW file is pslibrary's, regenerated with an added f projector that was set by agreement with VASP.", "The gap in r²SCAN+rVV10 is usually too narrow, but the 4f levels that are left out, above all Pr's and Tb's, can really lie inside a wide gap, and make the real one narrower still."], "structure": {"cell": {"a": 4.036, "c": 22.828}, "sites": [["Rb", "3a", 0, 0, 0], ["Dy", "3b", 0, 0, 0.5], ["S", "6c", 0, 0, 0.2312]], "relaxed_in": "r²SCAN+rVV10", "starting_structure": "a measured one from the Crystallography Open Database"}, "values": {"electronic_permittivity": 4.37, "refractive_index": 2.09, "principal_refractive_indices": [1.96, 2.152, 2.152], "birefringence": 0.192, "reflectance_below_the_gap": 0.124, "electronic_polarisability_Å3_per_formula_unit": 13.6, "electronic_permittivity_tensor": [[4.63, 0, 0], [0, 4.63, 0], [0, 0, 3.84]], "born_charges_e": [{"site": "Rb", "mean": 1.3, "tensor": [[1.03, 0, 0], [0, 1.03, 0], [0, 0, 1.83]]}, {"site": "Dy", "mean": 3.46, "tensor": [[4.2, 0, 0], [0, 4.2, 0], [0, 0, 1.96]]}, {"site": "S", "mean": -2.38, "tensor": [[-2.62, 0, 0], [0, -2.62, 0], [0, 0, -1.9]]}]}, "ground_state": {"method": "r²SCAN+rVV10", "program": "our DFT code", "energy_above_hull_meV_per_atom": 0, "magnetic_order_without_4f_moments": "none"}, "run_times": {"this_property": ["Our DFT code, HSE06 single point (4 atoms, 32 k-points): 9 s on 16 vCPUs (AMD EPYC).", "Our DFT code, HSE06 DFPT permittivity and Born charges with their ground state (4 atoms, 32 k-points, 144-point k-mesh for the field's response in a reduced basis, 400-point k-mesh for the sum of the electric susceptibility, 3×3×3 k-mesh for the exact exchange in that response): 3.5 min on 32 vCPUs (AMD EPYC).", "Together these used 1.9 vCPU-hours."]}}